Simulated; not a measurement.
{"formula": "Sc3As", "space_group": "Cmcm", "property": "electric field gradients and quadrupole couplings", "method": {"name": "r²SCAN", "program": "dft", "known_error": "In our tests on 74 crystals, none a known magnet or with a U, 83 quadrupole couplings lay typically 10% from the measured ones, but small ones can be far off, and in four salts with nearly degenerate d orbitals Fe's Mössbauer splittings were mostly 1.6 to 3 times too large."}, "notes": ["The gradients are for atoms at rest. Vzz is the tensor's principal value of largest size. A coupling is the size of eQVzz/h, for the isotope's tabulated quadrupole moment Q (Stone, IAEA, INDC(NDS)-0833, 2021). A site's number counts its element's sites in the structure's order.", "The gradients are those of the magnetic state, whose order, uneven filling of the orbitals or slight distortion can give a site a gradient or an asymmetry that the structure's symmetry forbids. Where it makes a site's atoms differ, the largest is given. An NQR line leaves out the hyperfine field of that order, which would split it."], "caution": "Some of these results are doubtful; see the notes after them.", "values": {"sites": {"Sc1": {"Vzz_1e21_V_per_m2": -2.66, "asymmetry": 0.43, "isotope": "45Sc", "quadrupole_coupling_size_MHz": 14.1, "highest_NQR_line_MHz": 2.97}, "Sc2": {"Vzz_1e21_V_per_m2": 0.67, "asymmetry": 0.95, "isotope": "45Sc", "quadrupole_coupling_size_MHz": 3.55, "highest_NQR_line_MHz": 0.686}, "As": {"Vzz_1e21_V_per_m2": -5.1, "asymmetry": 0.8, "Vzz_axis": "along a", "isotope": "75As", "quadrupole_coupling_size_MHz": 38.4, "highest_NQR_line_MHz": 21.1}}}, "structure": {"cell": {"a": 3.734, "b": 11.021, "c": 8.387}, "sites": [["Sc", "4c", 0, 0.0639, 0.25], ["Sc", "8f", 0, 0.3623, 0.0523], ["As", "4c", 0, 0.7555, 0.25]], "relaxed_in": "r²SCAN", "starting_structure": "a calculated one from the Alexandria database"}, "ground_state": {"method": "r²SCAN", "program": "dft", "energy_above_hull_meV_per_atom": 1, "magnetic_order": "antiferromagnetic"}, "notes_on_the_results": {"notes": ["By Löwdin's projections, As's p orbital along the axis of Vzz holds 1.40 electrons, and the two across it 1.39 each on average. These counts move charge from anions to cations, so they compare only between sites with like neighbours, and to about 0.03 electron. In our tests an imbalance of under 0.2 electron followed the gradient poorly.", "At Sc1 and Sc2, a coarser mesh of k-points may change the gradient by up to a quarter, or by 0.04 × 10²¹ V/m² where it is small.", "Where the asymmetry is near 1, Vzz's sign and axis say little.", "The remaining notes are on the crystal's structure and ground state.", "DFT often gives a metal weak moments that the real one lacks, so this one's may not be real."]}, "run_times": {"this_property": ["r²SCAN single point with electric field gradients, 2 runs (16 atoms, spin-polarised): 76 s (264 k-points) and 2.2 min (560 k-points) on 16 vCPUs (AMD EPYC).", "r²SCAN single point (16 atoms, 288 k-points, spin-polarised): 92 s on 16 vCPUs (AMD EPYC).", "Together these used 80 vCPU-minutes."]}}